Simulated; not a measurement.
{"formula": "Co2MnSn", "space_group": "Fm-3m", "property": "relaxed structure and ground state", "method": {"name": "vdW-DF3-opt2", "program": "VASP 6.6.1", "in_general": "The crystal is relaxed with density functional theory in VASP, a plane-wave PAW code, using vdW-DF3-opt2, a nonlocal van der Waals functional, with spin. DFT starts from a learned potential's guess (PET-MAD or PET-OMat) where that lies near the starting structure, and from the starting structure too where the guess goes far. A few collinear magnetic orders are tried wherever a moment survives, and the relaxation keeps the starting symmetry unless such an order lowers it. All this is at 0 K, for perfectly ordered crystals, without zero-point energy, spin–orbit coupling or a Hubbard U. VASP gives the energies, forces and stresses, and our own optimiser moves the atoms and the cell, with the stress corrected for the finite cutoff.", "caveats": ["This functional's exchange is a GGA's, which makes a magnetic insulator's gap far too narrow, or closes it. In our test rev-vdW-DF2 gave NiCl₂ 1.0 eV, where HSE06 gave 4.2."]}, "notes": ["This functional's exchange is a GGA's, which makes a magnetic insulator's gap far too narrow, or closes it. In our test rev-vdW-DF2 gave NiCl₂ 1.0 eV, where HSE06 gave 4.2."], "structure": {"cell": {"a": 5.939}, "sites": [["Co", "8c", 0.25, 0.25, 0.25], ["Mn", "4a", 0, 0, 0], ["Sn", "4b", 0.5, 0.5, 0.5]], "relaxed_in": "vdW-DF3-opt2", "starting_structure": "a measured one from the Crystallography Open Database", "before_relaxation": {"space_group": "Fm-3m", "cell": {"a": 6.01}, "sites": [["Co", "8c", 0.25, 0.25, 0.25], ["Mn", "4a", 0, 0, 0], ["Sn", "4b", 0.5, 0.5, 0.5]]}}, "values": {"volume_Å3_per_atom": 13.09, "density_g_per_cm3": 9.24, "formation_energy_eV_per_atom": -0.09, "band_gap_eV": 0.0, "magnetic_order": "ferromagnetic", "net_spin_moment_μB_per_formula_unit": 5.03, "largest_atomic_spin_moment_μB": 3.11}, "measured": ["Measured at an unlisted temperature: a = 6.010 Å (Monatshefte für Chemie 107, 977, 1976; COD 1525316). The relaxed volume is 3.5% smaller."], "notes_on_the_results": {"notes": ["Relaxed Co₂MnSn: space group Fm-3m, 4 atoms in the primitive cell, 13.09 Å³ per atom, 9.24 g/cm³", "Neighbours: Co has 4 Sn at 2.57 Å, 4 Mn at 2.57 Å and 6 Co at 2.97 Å. Mn has 8 Co at 2.57 Å and 6 Sn at 2.97 Å. Sn has 8 Co at 2.57 Å and 6 Mn at 2.97 Å.", "Formation energy: −0.090 eV per atom, from ferromagnetic hcp Co (space group P6_3/mmc), antiferromagnetic fcc Mn (space group Fm-3m, not its usual form) and white Sn (space group I4_1/amd; vdW-DF3-opt2 puts this form 13 meV per atom lower than grey Sn).", "Magnetism: ferromagnetic, with a net moment of 5.03 μB per formula unit (μ₀M = 1.119 T). The moments within atomic spheres, whose radii are about 0.4 of each atom's shortest bond and so grow with it, are Co 0.99, Mn 3.11, Sn −0.04 μB.", "This is the lowest state found from eight collinear starts. On the structure relaxed from parallel spins, rougher runs with fewer k-points give the states these energies in meV per Co or Mn atom, by the share of Mn–Mn pairs that are opposed: parallel, 0; half at 4.20 Å and 2/3 at 5.94 Å, +103; half at 4.20 Å and all at 5.94 Å, +117; 2/3 at 4.20 Å and none at 5.94 Å, +122. With each relaxed and with the full k-points, the best other state of this shape lies 118 meV per Co or Mn atom higher. One opposed order ends in a cell of another shape, which differs from this one by a strain of up to 10%, and lies 98 meV per Co or Mn atom above this state. That isn't a coupling of the spins, and isn't counted as one. An order that turns over less often, as with two layers up and two down, or unevenly, as with one spin in four, lies closer to parallel spins, at +103 meV per Co or Mn atom in the rougher runs, but isn't counted as the best other state. The list leaves out further states, from +136 up.", "Band gap (vdW-DF3-opt2): none, so it is a metal. The density of states at the Fermi level, averaged over about 0.1 eV, is 0.32 per eV per atom. Its spin polarisation is 80%, in favour of the majority spin. It isn't a half-metal: the minority spin has a gap of 0.31 eV, but the Fermi level lies 0.16 eV below it."]}, "run_times": {"this_calculation": ["VASP, vdW-DF3-opt2 single point, 12 runs (spin-polarised): from 20 s (4 atoms, 5×5×5 k-mesh, light settings) to 5.2 min (8 atoms, 400 k-points) on 16 vCPUs, summing to 29 min.", "VASP, vdW-DF3-opt2 single point (16 atoms, 108 k-points, spin-polarised, light settings): 3.9 min on 32 vCPUs (Intel Xeon).", "The learned potential PET-OMat, finite-difference Hessian to precondition DFT's relaxation, 7 runs: from 11 s (4 atoms) to 13 s (8 atoms) on 4 vCPUs (AMD EPYC), summing to 87 s.", "VASP, vdW-DF3-opt2 relaxation, 7 runs (spin-polarised): from 88 s (4 atoms, 7×7×7 k-mesh, 3 steps) to 21 min (8 atoms, 245 k-points, 8 steps) on 16 vCPUs, summing to 64 min.", "VASP, vdW-DF3-opt2 single point with band energies (4 atoms, 13×13×13 k-mesh, bands at 89 k-points, spin-polarised): 1.8 min on 16 vCPUs (Intel Xeon).", "Together these used 28 vCPU-hours."]}}